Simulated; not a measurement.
{"formula": "Sc2ZrCu4Ge4", "space_group": "Immm", "property": "optical response and colour of a metal", "method": {"name": "r²SCAN", "program": "dft", "known_error": "In our tests on 21 metals, its reflectance near 633 nm missed the measured one by 4 percentage points in the median, but by 19 to 28 in copper, TiN and AuAl₂, and in an earlier test by 38 in VN."}, "notes": ["The spectrum is that of independent particles, without local fields or spin–orbit coupling. The free electrons' damping isn't calculated, but taken as 0.1 eV. The transitions between bands are smeared by 0.1 eV, and their lifetimes, which would smooth peaks and dips, are left out.", "A reflectance is a flat surface's at normal incidence, and the colour is that of its mirror reflection in daylight. They and ε are means over polarisations. The film is free-standing and has that mean ε, and the sunlight is AM1.5G. The sphere is far smaller than the wavelength, and a value for a range is a mean over photon energy.", "r²SCAN puts the filled d bands of Cu too high, so any transitions from them begin too low, in a true metal by some tenths of an eV.", "The lowest plasmon is taken as the first energy at which ε₁ rises through zero with an ε₂ under 2, or under 5 if that zero is sharp. The strongest peak of energy loss can lie far higher. Over 8 eV ε₁ often grazes zero, so the plasmon can be many eV wide, and another zero could have counted. Its energy hasn't been tested against measurement."], "structure": {"cell": {"a": 4.006, "b": 6.515, "c": 13.215}, "sites": [["Sc", "4i", 0, 0, 0.3737], ["Zr", "2b", 0, 0.5, 0.5], ["Cu", "8l", 0, 0.1922, 0.1718], ["Ge", "4g", 0, 0.3052, 0], ["Ge", "4j", 0.5, 0, 0.2177]], "relaxed_in": "r²SCAN", "starting_structure": "a calculated one from the Open Quantum Materials Database"}, "values": {"unscreened_plasma_energy_of_free_electrons_eV": 3.21, "least_unscreened_plasma_energy_over_polarisations_eV": 2.53, "polarisation_of_plasmon_and_onset": "along a", "lowest_plasmon_eV": 16.4, "interband_onset_eV": null, "reflectance_percent": {"450 nm": 50, "550 nm": 51, "633 nm": 49, "650 nm": 49}, "permittivity_at_633_nm": {"ε1": 10, "ε2": 21}, "interband_ε2": {"0.5 eV": 34, "0.75 eV": 28, "1 eV": 24, "1.25 eV": 23, "1.5 eV": 18, "2 eV": 21, "3 eV": 18, "5 eV": 10}, "colour_CIELAB": {"L*": 77, "a*": -2, "b*": 1, "C*": 2}, "sunlight_absorbed_by_an_opaque_piece_percent": 48, "daylight_through_a_10_nm_film_percent": 20, "width_of_hyperbolic_range_eV": 0.0, "absorption_of_a_small_sphere_in_water_um2_per_um3": {"400 to 700 nm": 11, "700 to 1350 nm": 5.4}, "mean_interband_ε2_from_800_to_2500_nm": 25}, "ground_state": {"method": "r²SCAN", "program": "dft", "energy_above_hull_meV_per_atom": 0, "magnetic_order": "none"}, "notes_on_the_results": {"notes": ["The free electrons' plasma energy is 3.21 eV (3.5 along a, 3.5 along b and 2.5 along c). The plasmon is given for light polarised along a, where the crystal conducts best. That polarisation's ε₁ first rises through zero at 1.18 eV, but with an ε₂ of 19 that is too damped to count as a plasmon. The lowest zero that is sharp, or has little loss, is the plasmon at 16.40 eV.", "Up to 8 eV, the mean ε₂ of the transitions between bands has a local peak of 22 at 2.3 eV. For light polarised along a, the ε₂ of the transitions between bands is already over 1 at 0.3 eV, the lowest energy that is looked at, so no onset is given. A clear window, in which it stays under 1 just above the plasmon, is looked for only where the plasmon lies under 5 eV.", "At 633 nm, depending on the polarisation, it reflects 48% along a, 49% along b and 51% along c, a contrast of 3 points.", "The absorption of a small sphere of it in water has no strong, clear peak between 0.5 and 5 eV, but rises to 54 μm² per μm³ by 5 eV. The sphere's plasmon needs ε₁ near −3.5 and a small ε₂.", "From 2.88 eV to 4.78 eV, ε₁ is negative for one polarisation and positive for another, and that is the widest of several such stretches. But to count as hyperbolic it has to be larger in size than ε₂ in both, and no such range is 0.05 eV wide. Within that stretch it comes nearest at 4.65 eV, where ε is −1.2 + 11i along a, 1.9 + 12i along b and −2.1 + 12i along c."]}, "run_times": {"this_property": ["r²SCAN single point with independent-particle optics (11 atoms, 432 k-points, 152 bands, k·p interpolation between the k-points): 2.5 min on 4 vCPUs (AMD EPYC)."]}}